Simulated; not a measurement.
{"formula": "HgCd3Te4", "space_group": "I-42m", "property": "point defect", "of": {"defect": "Te on Cd's site", "site": ["Cd", "2b", 0, 0, 0.5]}, "method": {"name": "HSE06 supercell at one k-point, with the atoms held where r²SCAN+rVV10 left them after a search in PBEsol, and corrected for its size", "program": "VASP 6.6.1, with our DFT code for the band gap and the permittivities, and pydefect 0.10.1 for the correction", "known_error": "This sort of defect wasn't checked systematically, but donors' levels deeper than 0.1 eV were 0.3 eV from measured ones on average, and anion vacancies' 0.5 eV."}, "notes": ["The remaining notes are on the crystal's structure and ground state.", "Without spin–orbit coupling, a narrow gap in r²SCAN+rVV10 of a compound of Sb, Te, Hg or Tl can be too wide as well as too narrow.", "With spin–orbit coupling a gap in r²SCAN+rVV10 is usually too narrow, so it needn't be nearer the real one than the gap without."], "caution": "Some of these results are doubtful; see the notes after them.", "structure": {"cell": {"a": 6.518, "c": 13.042}, "sites": [["Hg", "2a", 0, 0, 0], ["Cd", "2b", 0, 0, 0.5], ["Cd", "4d", 0, 0.5, 0.25], ["Te", "8i", 0.2494, 0.2494, 0.3747]], "relaxed_in": "r²SCAN+rVV10", "starting_structure": "a calculated one from the Alexandria database"}, "values": {"host_band_gap_eV": 1.15, "stable_charges": [2, 1, 0], "transition_levels": [{"charges": "+2/+1", "above_valence_band_eV": 0.26, "below_conduction_band_eV": 0.89}, {"charges": "+1/0", "above_valence_band_eV": 0.41, "below_conduction_band_eV": 0.73}]}, "ground_state": {"method": "r²SCAN+rVV10", "program": "our DFT code", "energy_above_hull_meV_per_atom": 3, "magnetic_order": "none"}, "notes_on_the_results": {"notes": ["Charges from +4 to −2 were calculated, in a supercell of 48 atoms whose images lie 12.2 Å apart. There, at one mean-value k-point, away from Γ, VASP relaxed 25 defect structures with PBEsol, and then, with r²SCAN+rVV10, the best at each charge that the defect held. A relaxation stops, often at its first step in the second functional, once it is predicted to gain under 4 meV more in the first or 8 meV in the second, and that gain is counted. One that runs out of steps may have up to 50 meV left. The size correction (after Kumagai and Oba) uses a static permittivity of 12.9. Of two sites it is on the one that is lowest at a charge of +4, by 0.05 eV in PBEsol. Its other charges were started only there, and on another site its levels may differ.", "VASP then ran HSE06 on five of the defect's structures and on the perfect cell, with the atoms held. Those are the states that were stable in r²SCAN or might become so, and the hybrid hasn't tested any other charge. The valence-band top is the perfect cell's highest level, moved by r²SCAN's step from its k-point to the true top, and the gap of 1.1 eV is HSE06's by our DFT code. These values leave out spin–orbit coupling, which narrows the ground state's gap by 0.25 eV.", "As the Fermi level rises through the gap, the defect's charge goes from +2 to +1, then 0. (+2/+1) lies 0.26 eV above the valence-band top and 0.89 eV below the conduction-band bottom. (+1/0) lies 0.41 eV above the valence-band top and 0.73 eV below the conduction-band bottom. No negative state was found to be stable in the gap (though the crossing (0/−2) lies only 0.01 eV inside the conduction band).", "Counting from the valence-band top, the study from r²SCAN+rVV10's energies, in the same gap, has (+2/+1) at 0.18 eV; (+1/0) at 0.41 eV; (0/−2) at 0.97 eV.", "At a charge of +2, it has 4 Te at 2.94 to 2.98 Å, where Cd had 4 Te at 2.82 Å. At a charge of +1, with one unpaired electron and 82% of the atoms' spin on two Te, it has 4 Te at 2.93 to 3.39 Å, where Cd had 4 Te at 2.82 Å, and lies 0.7 Å off the site. At a charge of 0, it has 3 Te at 2.93 Å, where Cd had 4 Te at 2.82 Å (of which 1 Te is now 3.68 Å away), and lies 1.0 Å off the site.", "That near the valence-band top, and at so high a charge, (+2/+1) may not lie in the gap at all, given the error of the correction for the cell's size.", "Places off the site weren't searched at a charge of +4, and so small an ion may lie lower at one. Only the nearest neighbours are listed, so longer bonds may be left out.", "The charge +1 is stable by only 0.07 eV, which is within this method's error, so it may not be stable at all.", "Another form of this crystal is 1 meV per atom lower, so this one may be unstable to a distortion that this supercell can't hold."]}, "run_times": {"this_property": ["Our DFT code, r²SCAN single point, 2 runs (8 atoms): 5 s (32 k-points) and 15 s (147 k-points) on 4 vCPUs (Intel Xeon 6975P-C).", "Our DFT code, r²SCAN single point with band energies, 3 runs (8 atoms, 75 k-points): from 7 s (bands at 4 k-points) to 22 s (bands at 61 k-points) on 4 vCPUs (AMD EPYC), summing to 49 s.", "Our DFT code, HSE06 single point (8 atoms, 75 k-points): 80 s on 16 vCPUs (Intel Xeon).", "Our DFT code, r²SCAN DFPT Γ-point phonons, permittivity and Born charges with their ground state (8 atoms, 147 k-points, further k-points of its own for the field's response): 69 s on 16 vCPUs (AMD EPYC).", "pydefect, finite-size charge corrections, 28 runs: 2 to 3 s each on 4 vCPUs, summing to 57 s.", "Its runs, timed or not, include those on the perfect crystal, and the semilocal search for the defect's structures."]}}